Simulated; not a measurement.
{"formula": "CaZn(CO3)2", "space_group": "R-3", "property": "Seebeck coefficient against doping and temperature", "of": {"carriers": "electrons"}, "method": {"name": "Boltzmann equation at a constant relaxation time, on HSE06's bands with spin–orbit coupling, as our own script fitted them to its levels and r²SCAN's", "program": "The DFT code and BoltzTraP2 26.3.1"}, "notes": ["BoltzTraP2 interpolated the bands from 337 k-points that symmetry leaves distinct, and misses further points near the edges by about 1 meV.", "Each mass is that of one parabolic band with as many electrons and the same conductivity or Seebeck coefficient.", "The values without an axis are for grains of all orientations side by side.", "While one sign of carrier conducts, the coefficient depends on how the relaxation time changes with energy, and not on its length. The second set of values has scattering in proportion to the density of states, which in doped crystals missed measurements by more, nearly always falling short, and sometimes had the wrong sign.", "The highest power factor is sought among the dopings of 10¹⁷ to 10²¹ per cm³ that give the coefficient the carriers' own sign, and leave the Fermi level within 0.5 eV of the gap.", "Doping only moves the Fermi level in the static crystal's bands, which is crude at 10²¹ per cm³. Phonon drag and polarons are left out, and whether the crystal can be so doped or so heated isn't calculated.", "The remaining notes are on the crystal's structure and ground state.", "The gap in r²SCAN is typically 20 to 30% too narrow, by our tests."], "caution": "Some of these results are doubtful; see the notes after them.", "structure": {"cell": {"a": 4.812, "c": 16.017}, "sites": [["Ca", "3a", 0, 0, 0], ["Zn", "3b", 0, 0, 0.5], ["C", "6c", 0, 0, 0.2423], ["O", "18f", 0.0275, 0.2799, 0.2436]], "relaxed_in": "r²SCAN", "starting_structure": "a calculated one from the Materials Project"}, "values": {"net_doping_per_cm3": [1e+18, 1e+19, 1e+20, 1e+21], "seebeck_coefficient_microvolt_per_K": {"300 K": [-504, -308, -131, -33], "600 K": [-594, -396, -206, -64], "900 K": [-647, -449, -255, -92]}, "seebeck_coefficient_with_scattering_by_density_of_states_microvolt_per_K": {"300 K": [-454, -260, -95, -14], "600 K": [-544, -348, -162, -33], "900 K": [-596, -398, -206, -53]}, "seebeck_coefficient_by_axis_microvolt_per_K": {"a": {"300 K": [-503, -308, -131, -34], "600 K": [-594, -396, -207, -67], "900 K": [-648, -450, -256, -95]}, "c": {"300 K": [-505, -309, -132, -28], "600 K": [-594, -396, -205, -52], "900 K": [-641, -443, -248, -73]}}, "conductivity_over_relaxation_time_1e18_per_ohm_m_s": {"300 K": [0.028, 0.28, 2.8, 25], "600 K": [0.027, 0.27, 2.7, 24], "900 K": [0.026, 0.26, 2.6, 23]}, "conductivity_over_relaxation_time_by_axis_1e18_per_ohm_m_s": {"a": {"300 K": [0.036, 0.36, 3.5, 31], "600 K": [0.035, 0.34, 3.4, 31], "900 K": [0.033, 0.33, 3.3, 30]}, "c": {"300 K": [0.013, 0.13, 1.3, 11], "600 K": [0.013, 0.13, 1.3, 11], "900 K": [0.012, 0.12, 1.2, 9.8]}}, "fermi_level_above_the_conduction_band_bottom_eV": {"300 K": [-0.09, -0.02, 0.06, 0.31], "600 K": [-0.23, -0.11, 0.03, 0.3], "900 K": [-0.39, -0.21, -0.02, 0.29]}, "conductivity_mass_in_electron_masses": {"300 K": [1.0, 1.0, 1.0, 1.1], "600 K": [1.0, 1.0, 1.0, 1.2], "900 K": [1.1, 1.1, 1.1, 1.2]}, "seebeck_mass_in_electron_masses": {"300 K": [1.1, 1.1, 1.1, 1.1], "600 K": [1.1, 1.1, 1.1, 1.1], "900 K": [1.1, 1.1, 1.1, 1.1]}, "highest_power_factor_over_relaxation_time_1e10_W_per_m_K2_s": {"300 K": 4.7, "600 K": 13, "900 K": 22}, "doping_at_that_power_factor_per_cm3": {"300 K": 1e+20, "600 K": 3e+20, "900 K": 4e+20}, "seebeck_coefficient_at_that_power_factor_microvolt_per_K": {"300 K": -131, "600 K": -135, "900 K": -144}, "gap_of_these_bands_eV": 6.18}, "ground_state": {"method": "r²SCAN", "program": "dft", "energy_above_hull_meV_per_atom": 1, "magnetic_order": "none"}, "notes_on_the_results": {"notes": ["The bands are r²SCAN's, corrected by a fit to HSE06's own levels at 53 k-points. Near the edges the fit misses a point that is left out of it by about 2 meV, on average.", "The bands have a gap of 6.18 eV, against a gap of 4.80 eV in r²SCAN with spin–orbit coupling.", "Within 0.3 eV of their bottom, the conduction bands have minima at the zone-boundary point k = (0, 0, 1.5) (one valley). Here k is in the reciprocal axes of the conventional cell. Valleys with a barrier of under 15 meV between them count as one."], "on_the_method": {"known_error": "In our only tests with gaps over 1 eV in r²SCAN, on three oxides and TiCoSb, whose gaps reach 2.2 eV, it fell short of all 14 measured coefficients, typically by a third."}}, "run_times": {"this_property": ["r²SCAN+SOC single point with band energies, 4 runs (10 atoms, 98 k-points): from 6 s (bands at 14 k-points) to 21 s (bands at 151 k-points) on 16 vCPUs (AMD EPYC), summing to 57 s.", "r²SCAN+SOC single point with band energies (10 atoms, 98 k-points, bands at 4 k-points): 12 s on 4 vCPUs (AMD EPYC).", "Gaussian-process model of a hybrid's correction to the bands, 3 runs: 1 to 2 s each on 4 vCPUs (AMD EPYC), summing to 5 s.", "HSE06+SOC single point with band energies, 2 runs (10 atoms, 4×4×4 k-mesh, light settings): 43 s (bands at 17 k-points) and 51 s (bands at 22 k-points) on 16 vCPUs (AMD EPYC).", "BoltzTraP2, band interpolation and Boltzmann transport (10 atoms, 7 bands, 337 irreducible k-points): 8 s on 4 vCPUs (AMD EPYC).", "BoltzTraP2, band interpolation and search for valleys (10 atoms, 7 bands, 337 irreducible k-points): 3 s on 4 vCPUs (AMD EPYC).", "Together these used 42 vCPU-minutes."]}}